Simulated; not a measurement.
{"property": "core-level binding energies and their shifts (XPS)", "surface": "bare In₀.₅Ga₀.₅As(110)", "species": "MeOH (methanol), adsorbed whole. Its O is bonded to 1 Ga of the surface.", "structure_from": "r²SCAN+rVV10 in our DFT code relaxed it, after a search with a learned potential. It's the lowest structure found in which the adsorbate stays whole, and its reactions, which may lead lower, weren't searched for. In that functional it lies at -1.03 eV from the clean slab and the free adsorbate.", "series": ["Core levels after adsorption of water and the alcohols, ROH, on bare In₀.₅Ga₀.₅As(110), changing the group R", "Core levels after adsorption of MeOH on the bare (110) faces of zinc-blende semiconductors, changing the compound"], "slab": "The slab was cut from the bulk crystal, with 5 atomic layers and a bare, relaxed back. The lowest 2 are held. Here its cell has 30 As, 15 In, 15 Ga, C, O and 4 H in all, on 1.46 nm², which makes 0.69 of the added species per nm². The alloy is modelled as ordered, with alternate cube planes of In and Ga, so that the two alternate along the face's chains.", "definition": "A binding energy is the energy that takes one electron out of that atom's core shell, with the other electrons relaxed and the nuclei held, as in the main line of an X-ray photoelectron spectrum (XPS). It counts from the clean face's vacuum level, with the substrate's own lines held where they are on the clean face, as spectra are aligned in practice. A measured spectrum counts from the sample's Fermi level, and so lies several eV lower, so it's the distances between the lines here, the substrate's included, that compare with one. A shift is this line less the other, so that a positive one is a higher binding energy. Its initial-state part is the change in the depth of the shell's Kohn–Sham level without a hole, and its final-state part is the rest, which is negative where the hole is better screened. Satellites, multiplets and vibrations are left out.", "method": "Plane-wave PAW DFT in VASP 6.6.1, in r²SCAN, HSE06 and PBEsol, all on that one structure, with a cutoff of 450 eV, real-space projectors, Gaussian smearing of 0.05 eV, a shifted 2×2 mesh, and the Coulomb kernel cut off across the vacuum. The PAW files are As_GW, In_d, Ga_d, C, O and H. Each energy is the difference of two self-consistent total energies, with and without the hole (ΔSCF). The hole is spherical and has no spin, and the rest of the core is frozen. The runs have no spin. The electron leaves the slab. Our own classical correction turns the thin slab, with a hole in every cell, into a thick solid with one hole. It treats the hole as a charge in a layered dielectric (after Komsa and Pasquarello, Phys. Rev. Lett. 110, 095505, 2013), whose permittivity is the slab's own answer to a field in r²SCAN. With a hole the bands' fillings are held, with few or no empty bands, so VASP's warnings of too few bands and of their order are expected. The energy is minimised until a step gains under 3 meV, or for at most 16 steps (twice, if those still gain over 30), in PBEsol from the ground state's orbitals, and then in each other functional from the last one's. That aims at the state which grows out of the ground state, though where the hole pulls an empty level down, electrons can drift into it. HSE06 took one point of that mesh, plus r²SCAN's change from there to the whole mesh. Charges are Bader's, from critic2, and count the hole's own. They're only a rough guide to a shift, since a hole makes its atom's basin swell, and the border between two atoms of one element moves easily. So a species' gain of Bader electrons overstates what the hole draws from the slab, most of all where its atom is bonded to the surface. A bond here is a distance within about 0.4 Å of the sum of two covalent radii.", "scale": "The calculation gives only differences, so each functional is made to match one measured line of each element, which no shift depends on: O 1s at 539.9 eV in H2O gas (as given by Ozaki et al., 2016); C 1s at 290.84 eV in CH4 gas (as given by Wang and Chong, 2025); Ga 2p3/2 at 1116.4 eV from the Fermi level in gallium (as given by the X-Ray Data Booklet), with HSE06 made to match r²SCAN on GaMe3 gas instead; As 3d5/2 at 41.7 eV from the Fermi level in arsenic (as given by the X-Ray Data Booklet), with HSE06 made to match r²SCAN on AsH3 gas instead; In 3d5/2 at 443.9 eV from the Fermi level in indium (as given by the X-Ray Data Booklet), with HSE06 made to match r²SCAN on InMe3 gas instead. ", "known_errors": "Our lab check was on bare and ended faces of Si, Ge, diamond and SiC, small organic molecules on Si and Ge, and bare III–V faces. r²SCAN missed 31 measured shifts between two lines of one element in one sample by 0.12 eV on average, or 25% of their mean size (HSE06 by 0.12 eV and PBEsol by 0.14 eV), and by 0.6 at most, and had the right sign in 24 of the 25 of 0.2 eV or more. It missed 6 distances between lines of unlike elements by 0.17 eV on average, or 0.06% (HSE06 by 0.16 eV and PBEsol by 0.24 eV), and by 0.3 at most. In a change of those from one species or surface to another it missed by 0.23 eV, or 25% of the changes' mean size. That met our own marks. It had no case like this one, with such a species on this sort of substrate, so these values' errors may be larger. The scale of Ga, As and In is set in a metallic crystal, and carries over to other materials less well. On such scales r²SCAN's binding energies of gases were off from measurements by -0.1 to +0.1 eV for Sn, -1.2 to -0.3 eV for Ti, -1.1 to -0.3 eV for Cr, +0.3 to +0.4 eV for Fe and +0.2 to +0.9 eV for Co (at most 0.3%), and no other element was tested. A distance between such a line and another element's has that error too, and shifts between like compounds should be surer. On the molecules by which we chose the PAW files, r²SCAN's shifts differed on average from those of all-electron PySCF, whose whole core relaxes, by 0.03 eV for O (2%; 8 molecules; 0.05 eV in the final-state part alone), 0.05 eV for C (1%; 10 molecules; 0.03 eV in the final-state part alone), 0.04 eV for Ga (2%; 4 molecules; 0.29 eV in the final-state part alone), 0.07 eV for As (3%; 3 molecules; 0.03 eV in the final-state part alone) and 0.04 eV for In (2%; 3 molecules; 0.08 eV in the final-state part alone). In tests on a few insulators and semiconductors, a line moved by 0.03 eV on average and 0.16 at most with the holes twice as far apart, at the same coverage (21 holes, in PBEsol); by 0.03 eV on average and 0.10 at most with a thicker slab (9 holes, in PBEsol); by 0.01 eV on average and 0.08 at most with a finer k-mesh (15 holes, in PBEsol); by 0.03 eV on average and 0.13 at most with a cutoff of 600 eV and exact projectors (9 holes, in r²SCAN). Between our thin slabs of one compound, the distance of the substrate's own lines from each other varies by up to about 0.4 eV (0.7 in SrTiO₃). No shift of a surface species from a free molecule was checked against measurements, and such a one also has the error of the face's vacuum level. The lines are for this coverage, and include the field of the species in the other cells. In three PBEsol tests outside metals, a quarter of the coverage moved a line by 0.14 to 0.37 eV, or 14 to 27% of the species' change to the vacuum level. A line also depends on its structure: bonds 0.02 Å shorter moved one molecule's Hf 4f by 0.22 eV.", "substrate": {"about": "Its own lines are of a hole on one atom near the clean slab's middle, which is only 4 Å under its outermost atoms, moved by their initial-state shifts to the mean of that element's atoms there.", "binding_energy_eV": {"In 3d5/2": {"r²SCAN": 449.01, "HSE06": 448.97, "PBEsol": 448.91}, "Ga 2p3/2": {"r²SCAN": 1121.79, "HSE06": 1121.81, "PBEsol": 1121.62}, "As 3d5/2": {"r²SCAN": 45.48, "HSE06": 45.52, "PBEsol": 45.56}}, "electronic_permittivity_in_the_slab's_middle_in_r²SCAN": 12.1, "change_of_the_vacuum_level_from_the_clean_face's_in_r²SCAN_eV": -0.41}, "lines": [{"line": "O 1s", "atom": "O1", "which_is": "O in MeOH, bonded to H and C, and to Ga of the surface", "atoms_like_it_with_itself": 1, "bond_lengths_ang": {"H": [0.98], "C": [1.44], "surface Ga": [2.1]}, "height_over_the_clean_face's_outermost_heavy_atom_ang": 1.0, "binding_energy_eV": {"r²SCAN": 538.36, "HSE06": 538.35, "PBEsol": 538.3}, "shifts": [{"from": "free MeOH's O bonded to H and C", "eV": {"r²SCAN": -0.75, "HSE06": -0.75, "PBEsol": -0.87}, "initial-state_part_in_r²SCAN_eV": 2.2, "final-state_part_in_r²SCAN_eV": -2.95}], "in_r²SCAN": {"bader_charge_without_and_with_the_hole_e": [-1.22, -0.79], "species'_gain_of_bader_electrons_with_the_hole": 0.3, "correction_for_the_hole's_images_already_included_eV": 2.16}}, {"line": "C 1s", "atom": "C2", "which_is": "C in MeOH, bonded to 3 H and O", "atoms_like_it_with_itself": 1, "bond_lengths_ang": {"H": [1.09, 1.09, 1.09], "O": [1.44]}, "height_over_the_clean_face's_outermost_heavy_atom_ang": 2.1, "doubt": "Its energy was slow to settle, probably as electrons drifted into a level that the hole pulls down. So every functional's value may include some or all of that transfer, and a measured line may be split, or lie higher. ", "binding_energy_eV": {"r²SCAN": 291.66, "HSE06": 291.69, "PBEsol": 291.5}, "shifts": [{"from": "free MeOH's C bonded to 3 H and O", "eV": {"r²SCAN": -0.85, "HSE06": -0.83, "PBEsol": -0.98}, "initial-state_part_in_r²SCAN_eV": 1.19, "final-state_part_in_r²SCAN_eV": -2.04}], "in_r²SCAN": {"bader_charge_without_and_with_the_hole_e": [0.44, -0.62], "species'_gain_of_bader_electrons_with_the_hole": 0.22, "correction_for_the_hole's_images_already_included_eV": 2.35}}, {"line": "Ga 2p3/2", "atom": "Ga3", "which_is": "surface Ga bonded to 3 As, and to O of the species", "atoms_like_it_with_itself": 1, "bond_lengths_ang": {"As": [2.45, 2.46, 2.46], "species O": [2.1]}, "height_over_the_clean_face's_outermost_heavy_atom_ang": -0.6, "binding_energy_eV": {"r²SCAN": 1121.93, "HSE06": 1121.96, "PBEsol": 1121.75}, "shifts": [{"from": "the substrate's own line", "eV": {"r²SCAN": 0.14, "HSE06": 0.15, "PBEsol": 0.13}, "initial-state_part_in_r²SCAN_eV": -0.18, "final-state_part_in_r²SCAN_eV": 0.32}], "in_r²SCAN": {"bader_charge_without_and_with_the_hole_e": [0.85, 0.8], "correction_for_the_hole's_images_already_included_eV": 1.96}}], "agreement_of_the_functionals": {"shifts_whose_sign_they_agree_on": 3, "shifts_whose_sign_they_disagree_on": 0, "their_mean_span": "0.10 eV, or 17% of the shifts' mean size"}, "clean_face's_top_atoms'_binding_energies_in_r²SCAN_eV": ["Ga bonded to 3 As, 0.8 Å deep: 1121.99"], "structure": {"about": "In Å, with z along the outward normal. The atoms with lines are numbered, and the rest of the species and the slab's nearest atoms follow.", "cell_ang": [[10.16, 0.0, 0.0], [-0.061, 14.347, 0.0], [0.0, 0.0, 22.0]], "atoms": ["O1 0.00 0.00 0.00", "C2 -0.85 0.37 1.11", "Ga3 0.48 1.31 -1.58", "H -1.88 0.52 0.77", "H -0.81 -0.41 1.86", "H -0.45 1.30 1.51", "H -0.23 -0.90 -0.31", "As -0.50 -0.09 -3.34", "As 2.89 1.49 -1.14", "As -0.46 3.49 -0.92", "As -0.50 -3.30 -1.18", "As -3.81 -1.26 -0.98", "Ga 0.27 -2.42 -3.38"]}, "run_times": ["the ground state of a slab in VASP, in PBEsol and then r²SCAN, with its answer to a field (66 atoms): 944 s on 16 vCPUs (AMD EPYC).", "the ground state of a slab in VASP, in PBEsol and then r²SCAN and then HSE06 (66 atoms): 1,332 s on 16 vCPUs (AMD EPYC).", "a core hole of a slab in VASP, in PBEsol and then r²SCAN, 3 runs (66 atoms): 296 to 518 s each on 16 vCPUs (AMD EPYC).", "a core hole of a slab in VASP, in PBEsol and then r²SCAN and then HSE06, 3 runs (66 atoms): 949 to 1,205 s each on 16 vCPUs (AMD EPYC)."]}